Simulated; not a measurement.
{"formula": "Ca3Al3NbSi2O14", "space_group": "P321", "property": "barrier to an ion's migration", "of": {"ion": "Ca", "charge": 2, "mechanism": "interstitial", "path": "the easiest that leads in all three directions"}, "method": {"name": "r²SCAN in a supercell, on paths from nudged elastic bands in the learned potential PET-MAD", "program": "The DFT code, with UPET 0.3.1 and ASE 3.30 for the paths", "known_error": "For insulators' own interstitials we have compared only four barriers with measurements, and plain r²SCAN was 0.2 to 0.4 eV too low for F in three fluorites, and 0.06 for Ag in AgBr."}, "notes": ["The barrier is the least energy, above the lowest form of one isolated interstitial, at which the hops that were found join into one network in three directions. The energy to make the interstitial, its binding to other defects, and zero-point motion are left out.", "The supercell has 69 atoms and repeats every 9.4 Å, with the crystal's lattice held. The interstitial is made by adding Ca²⁺, against a uniform background charge, so no polaron goes with it.", "The potential's own figures and the hops' lengths come from structures that the learned potential PET-MAD relaxed and DFT didn't. The potential was trained on r²SCAN, and has no notion of charge.", "The limiting hop is that of DFT's path, and needn't be the one that sets the potential's own barrier.", "Within one search, any second potential only recalculates the energies, with no atom moved, and its figures aren't given here.", "The search follows a limited number of forms and hops, and can miss a lower path.", "Fixed settings of the search for hops, unless a run says otherwise: BFGS relaxes the defect's forms to 0.015 eV/Å or for 150 steps, whichever comes first. Each hop is first relaxed halfway along, in up to 5 of the roomiest ways past the atoms in between. Only hops that may bear on a barrier, and a few more, get a band, by one of those ways. Another way gets one only if its middle lies below that band's top, so a lower way can be missed. A band starts with 5 to 9 images between its ends, and has springs of 1 eV/Å² and the improved tangent. FIRE moves it to 0.3 eV/Å or for 25 steps, and then, with its top image climbing and looser limits for the others, to 0.04 eV/Å or for 80 steps. A band that passes a resting place is split there. A top image that hasn't settled is then moved on its own, by BFGS. A hop is given up if its ends relax to other places, if over 0.12 eV/Å is left on its top image, or if an atom jumps over 2.2 Å between images. In a larger cell BFGS relaxes each form and saddle to 0.01 eV/Å or for 110 steps, with a saddle kept from moving along its unstable mode, or along its band if none is found. It counts as lost there if its fastest atom's distance to one of its 4 nearest neighbours changes by over 0.3 Å. Any band still running 120 minutes into the search is stopped, and so is any relaxation at 180 minutes.", "Fixed settings of the denser bands in PET-MAD: up to 12 hops that still have no saddle, and may decide the easiest path or the barrier that was asked for, get such bands from two starts, and keep the lower. Those have 7 to 35 images between their ends, whatever number the run has set, and springs of 5 eV/Å². FIRE moves them whole for up to 250 steps, and only then do their top images climb, by BFGS. They are given up 220 minutes into the search, and in this potential the search's other two limits on time are 180 minutes longer than usual.", "Fixed settings of DFT's correction of a hop: it takes up to 10 quasi-Newton steps, which start from the potential's force constants and move no atom over 0.2 Å. They end once the next is predicted to change the energy by under 0.02 eV, or 0.06 after the last that is allowed, and that change is added. A saddle whose first forces reach 0.15 eV/Å (rms) is also tested by a step off it, if any step is left.", "The remaining notes are on the crystal's structure and ground state.", "In a wide-gap oxide of Ti, V, Nb, Ta, Mo or W, the gap in r²SCAN is typically 0 to 15% below the measured edge of absorption, by our tests."], "caution": "Some of these results are doubtful; see the notes after them.", "values": {"barrier_in_all_three_directions_eV": 0.94, "hops_calculated_in_DFT": [{"between": "form B and form A", "atoms_move_by_Å": [2.46, 2.41], "saddle_above_the_lowest_form_eV": 0.94}, {"between": "form B and form A", "atoms_move_by_Å": [2.53, 2.41], "saddle_above_the_lowest_form_eV": 0.96}, {"between": "form B and form A", "atoms_move_by_Å": [2.53, 1.86], "saddle_above_the_lowest_form_eV": 0.97}, {"between": "form B and form A", "length_Å": 3.02, "saddle_above_the_lowest_form_eV": 1.07}, {"between": "form B and form A", "length_Å": 2.89, "saddle_above_the_lowest_form_eV": 1.24}], "energy_above_the_lowest_form_eV": {"form B": 0.0, "form A": 0.06}, "neighbours_of_the_ion_that_moves_farthest": {"at_the_limiting_saddle": "3 O at 2.08 to 2.36 Å, 3 more O at 2.45 to 2.71 Å and 2 Al at 2.84 to 3.00 Å", "nearest_other_atom_there": "Ca at 2.68 Å", "nearest_O_there_had_they_not_moved": "1.38 to 2.45 Å"}, "by_the_learned_potential_alone": {"barrier_in_all_three_directions_without_size_correction_eV": null, "energies_along_the_limiting_hop_without_size_correction_eV": [0.03, 0.38, 0.64, 0.99, 0.76, 0.39, 0.0], "limiting_hop_bows_by_Å": 0.4}}, "structure": {"cell": {"a": 8.011, "c": 4.911}, "sites": [["Ca", "3e", 0.4232, 0, 0], ["Al", "3f", 0.7435, 0, 0.5], ["Nb", "1a", 0, 0, 0], ["Si", "2d", "1/3", "2/3", 0.4558], ["O", "2d", "1/3", "2/3", 0.7812], ["O", "6g", 0.0905, 0.2269, 0.7579], ["O", "6g", 0.155, 0.6835, 0.3197]], "relaxed_in": "r²SCAN", "starting_structure": "a calculated one from the Materials Cloud three-dimensional crystals database, as copied in the data set Massive Atomic Diversity"}, "ground_state": {"method": "r²SCAN", "program": "dft", "energy_above_hull_meV_per_atom": 17, "magnetic_order": "none"}, "notes_on_the_results": {"notes": ["As the potential relaxes it in this supercell, without DFT, the interstitial can rest in several forms. Form A is at (0.23, 0.42, 0.02), with 4 O at 2.18 to 2.46 Å, 3 more O at 2.59 to 2.74 Å, 2 Si at 2.91 to 3.33 Å, 1 Nb at 3.02 Å, 2 Al at 3.03 to 3.08 Å and 2 Ca at 2.76 to 2.90 Å. Form B, which is 0.01 eV higher, is at (0.00, 0.37, 0.50), with 6 O at 2.11 to 2.39 Å, 2 Si at 2.65 Å, 3 Al at 2.88 to 3.00 Å and 2 Ca at 2.89 Å.", "The path also needs 1 other kind of hop, with a lower saddle, which this calculation left to the potential.", "The barrier isn't corrected for the strain between the defect and its periodic copies, which is often worth 0.1 eV. The potential's correction, from a cell of 276 atoms (14.7 Å), wasn't applied, since its energies shift there against each other by up to 0.29 eV, which is more than strain would explain, so the cell's size may matter more than usual. The potential's own barrier is about the same in both cells, at 0.89 and 0.86 eV.", "On the potential's interstitial and saddle, r²SCAN found forces of 0.25 eV/Å (rms). Relaxing them in r²SCAN moved atoms by up to 0.09 Å. That took 1 step for the interstitial and 1 step for the saddle.", "Of 14 candidate hops, the potential has a finished band for 12. The search dropped 1 of the 14 beforehand, for lying over about 5 eV halfway or for sliding to another resting place. With no correction for the cell's size, it has the limiting hop's top at 0.99 eV. The lowest hops that this calculation left to the potential are one from form A to form A, in which 2 atoms move together, by 2.41 and 1.86 Å, with its top at 0.37 eV; one from form A to form A, in which 2 atoms move together, by 1.86 and 1.86 Å, at 0.52 eV; one from form A to form A, of 2.95 Å in the ab plane, at 0.53 eV. Those with no finished band include one from form B to form A, in which 2 atoms move, by 2.46 and 1.86 Å, whose roughly relaxed middle lies at 1.47 eV.", "The easiest path, which crosses the crystal along a, or along a like direction in a separate row, takes 0.43 eV, by a calculation that rests partly on structures which only the potential relaxed.", "The potential's own barrier has no value, since the top of a hop that may decide the barrier changes from 0.37 to 0.12 eV between supercells of 69 and 276 atoms. Taken as they stand, its energies give 0.89 eV in this supercell."]}, "run_times": {"this_property": ["The learned potential PET-MAD, relaxations and nudged elastic bands for an interstitial's hops, then single points of the smaller cell in PET-OMat (70 atoms, at least 12 paths, minima and saddles relaxed again with 277 atoms): 57 min on 16 vCPUs (Intel Xeon).", "The learned potential PET-MAD, finite-difference Hessian to precondition DFT's steps, 7 runs (70 atoms): 67 to 86 s each on 4 vCPUs (AMD EPYC), summing to 9.3 min.", "r²SCAN single point, 19 runs (70 atoms, 1 k-point, charged cell): 14 to 21 s each on 4 vCPUs (AMD EPYC), summing to 5.4 min.", "Together these used 16 vCPU-hours."]}}